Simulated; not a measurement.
{"formula": "CoZnGe", "space_group": "P4/nmm", "property": "orbital make-up of the electronic states", "method": {"name": "r²SCAN, with Löwdin's projections of the states", "program": "our DFT code", "known_error": "In our tests on 61 crystals, our DFT code and VASP agreed within 0.05 eV on a centre and 1 point on a share nine times in ten, but another choice of orbitals often changes a share by 10 to 60% of itself, and typically moves a centre by 0.1 eV, or by 0.3 for an early metal's d and 0.7 for a metal's p."}, "notes": ["Our DFT code projects the states on free atoms' orbitals, made orthogonal by Löwdin's method, and our own script averages over energy, so counts and shares are approximate.", "A shell's centre is the mean energy of the middle 80% of its filled states, over all its element's atoms, and its marks are the means around their 10% and 90% points. Its count includes its share of the bonds, so a formally empty shell has one too.", "In our tests against measurement (in arXiv:1505.05245 and arXiv:2007.11150), r²SCAN put the d states of Zn and Cd 1.6 to 3.2 eV too high.", "Energies are from the Fermi level, and states are counted down to −12 eV, or −17 for Zn 3d, Ge 4s and Ge 4p. A shell may have gaps between its marks, so its centre is a mean and needn't be a level. Weight in a distant band can pull a mark far out, and the centre too.", "Densities of states are of both spins, and are converged to about 5%, except beside narrow peaks and in dips. Those at the Fermi level are averaged over about 0.1 eV, so beside a steep edge they take in its tail.", "The rest of the states lies in shells that aren't named, such as most elements' outer s, or in no orbital, as between the atoms. Most metals' empty p shells aren't projected on, so their neighbours' counts and shares take in part of that weight.", "The remaining notes are on the crystal's structure and ground state.", "r²SCAN puts the magnetic metals Cr, Fe and Co too low in energy beside many of their compounds, so one that has been made can seem unstable, most of all where that element is among its competing phases."], "values": {"filled_shells": {"Co 3d": {"electrons_per_atom": 8.1, "centre_eV": -1.89, "lower_mark_eV": -4.0, "upper_mark_eV": -0.8}, "Zn 3d": {"electrons_per_atom": 9.9, "centre_eV": -7.58, "lower_mark_eV": -7.8, "upper_mark_eV": -7.1}, "Ge 4s": {"electrons_per_atom": 1.6, "centre_eV": -9.21, "lower_mark_eV": -11.3, "upper_mark_eV": -3.8}, "Ge 4p": {"electrons_per_atom": 3.4, "centre_eV": -3.87, "lower_mark_eV": -7.4, "upper_mark_eV": -1.2}}, "states_at_the_fermi_level_per_eV_per_atom": 0.43, "mean_states_per_eV_per_atom_in_ranges_from_the_fermi_level": {"−1.5 to 0 eV": 0.97, "−0.3 to 0 eV": 0.48, "0 to 0.3 eV": 0.51, "0 to 1.5 eV": 0.45}, "shares_at_the_fermi_level_percent": {"Co 3d": 51, "Ge 4p": 27, "Ge 4s": 4, "Zn 3d": 1, "the rest": 17}, "states_at_the_fermi_level_per_eV_per_atom_of_its_element": {"Co 3d": 0.66, "Zn 3d": 0.016, "Ge 4s": 0.05, "Ge 4p": 0.36}}, "structure": {"origin_choice": 2, "cell": {"a": 3.805, "c": 5.678}, "sites": [["Co", "2a", 0.75, 0.25, 0], ["Zn", "2c", 0.25, 0.25, 0.2995], ["Ge", "2c", 0.25, 0.25, 0.7426]], "relaxed_in": "r²SCAN", "starting_structure": "a calculated one from the Alexandria database"}, "ground_state": {"method": "r²SCAN", "program": "our DFT code", "energy_above_hull_meV_per_atom": 37, "magnetic_order": "none"}, "notes_on_the_results": {"notes": ["Within 1.5 eV of the Fermi level the density of states, per eV and atom and averaged over about 0.1 eV, is highest (2.22) at −1.30 eV. It stays above half of that from −1.53 to −0.93 eV, which reaches beyond those 1.5 eV. Within 1.5 eV of the Fermi level it is lowest (0.27) at −0.60 eV."]}, "run_times": {"this_property": ["Our DFT code, r²SCAN single point with density of states (6 atoms, 486 k-points, 3,468-point k-mesh for the density of states): 29 s on 4 vCPUs (AMD EPYC)."]}}